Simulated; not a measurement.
{"formula": "KMgF3", "space_group": "Pm-3m", "property": "self-trapping of a carrier as a small polaron", "of": {"carrier": "electron"}, "method": {"name": "r²SCAN supercell at one k-point, searched from several distortions in PBEsol, with the carrier's self-interaction avoided by taking its energy from an orbital of the distorted, neutral cell and its forces from a run with a twentieth of it", "program": "VASP 6.6.1, with our DFT code for the permittivities", "known_error": "In 34 cases in oxides and halides, of which only three were free holes, it agreed with measurement on whether a carrier traps itself."}, "notes": ["A starting distortion around a single atom was calculated for K and Mg, and for no other element.", "The remaining notes are on the crystal's structure and ground state.", "The gap of a halide in r²SCAN is typically 25 to 35% too narrow, by our tests."], "structure": {"cell": {"a": 3.981}, "sites": [["K", "1a", 0, 0, 0], ["Mg", "1b", 0.5, 0.5, 0.5], ["F", "3c", 0, 0.5, 0.5]], "relaxed_in": "r²SCAN", "starting_structure": "a measured one from the Crystallography Open Database"}, "values": {"trapping_energy_eV": 0.0}, "ground_state": {"method": "r²SCAN", "program": "our DFT code", "energy_above_hull_meV_per_atom": 0, "magnetic_order": "none"}, "notes_on_the_results": {"notes": ["The supercell has 60 atoms, and its images lie 9.8 Å apart. In that cell, at one mean-value k-point, away from Γ, VASP relaxed three starting distortions with PBEsol, in which none bound the electron, and then the likeliest of them with r²SCAN. In r²SCAN, at that k-point, the undistorted cell's lowest empty orbital is 58% on K, 25% on F and 17% on Mg, counting only what lies within spheres about the atoms, which would miss much of it if it is s-like.", "No self-trapped electron was found. From the likeliest starting structure it spread too far to count as localised in both functionals, even when the forces that it exerts on the atoms were artificially increased. So the trapping energy is given as 0. A large polaron, wider than the cell, isn't ruled out."]}, "run_times": {"this_property": ["Our DFT code, r²SCAN single point (5 atoms, 128 k-points): 5 s on 4 vCPUs (AMD EPYC).", "Our DFT code, r²SCAN DFPT Γ-point phonons, permittivity and Born charges with their ground state (5 atoms, 128 k-points, further k-points of its own for the field's response): 13 s on 4 vCPUs (AMD EPYC).", "pydefect, finite-size charge corrections: 2 s on 4 vCPUs (AMD EPYC)."]}}